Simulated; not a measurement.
{"formula": "C9H19BN4O5", "space_group": "Cc", "property": "Bader charges", "method": {"name": "r²SCAN+rVV10, with Bader's analysis of the density", "program": "our DFT code", "known_error": "In our tests on over 100 crystals, our DFT code's and VASP's mean charges of an element differed by 0.01 e in the median, and by about 0.3 e at most, in perchlorates, where our DFT code's match a calculation with all the electrons."}, "notes": ["Sites are numbered by element in the order of the structure's list, and are given only where an element's atoms differ by 0.05 e or more.", "A Bader charge is not an oxidation state: in a salt it's usually smaller, and in an alloy it also counts how the atoms share the space.", "Our own script averages the atoms' charges, and gives any maximum of the density on a bond between two like atoms of a non-metal or metalloid to those atoms.", "The remaining notes are on the crystal's structure and ground state.", "In a crystal of molecules, the gap in r²SCAN+rVV10 was typically 35 to 45% narrower than by G₀W₀ in our tests."], "structure": {"cell": {"a": 8.326, "b": 14.86, "c": 9.477, "beta": 97.36}, "sites": [["C", "4a", 0, 0.0568, 0], ["C", "4a", 0.0441, 0.3482, 0.5963], ["C", "4a", 0.0574, 0.3756, 0.4434], ["C", "4a", 0.2082, 0.2164, 0.5699], ["C", "4a", 0.2223, 0.2436, 0.4169], ["C", "4a", 0.2428, 0.1594, 0.3309], ["C", "4a", 0.3361, 0.3562, 0.6534], ["C", "4a", 0.3514, 0.3843, 0.5011], ["C", "4a", 0.4064, 0.0729, 0.8851], ["H", "4a", 0.0119, 0.0362, 0.8918], ["H", "4a", 0.0346, 0.4078, 0.662], ["H", "4a", 0.0647, 0.2417, 0.9344], ["H", "4a", 0.1071, 0.0951, 0.0417], ["H", "4a", 0.1009, 0.1748, 0.5742], ["H", "4a", 0.1503, 0.1101, 0.3485], ["H", "4a", 0.2063, 0.3123, 0.9757], ["H", "4a", 0.1818, 0.2792, 0.7672], ["H", "4a", 0.2164, 0.4598, 0.0347], ["H", "4a", 0.2326, 0.1759, 0.2185], ["H", "4a", 0.3181, 0.1814, 0.6156], ["H", "4a", 0.3025, 0.1178, 0.88], ["H", "4a", 0.3222, 0.4153, 0.7194], ["H", "4a", 0.3621, 0.1307, 0.3648], ["H", "4a", 0.3896, 0.0166, 0.9558], ["H", "4a", 0.4178, 0.0467, 0.7797], ["H", "4a", 0.4411, 0.3166, 0.6965], ["H", "4a", 0.4398, 0.1958, 0.0991], ["H", "4a", 0.489, 0.5027, 0.5654], ["B", "4a", 0.2336, 0.378, 0.2132], ["O", "4a", 0.0885, 0.3197, 0.2163], ["O", "4a", 0.177, 0.2572, 0.9181], ["O", "4a", 0.2164, 0.46, 0.3001], ["O", "4a", 0.2518, 0.3996, 0.0708], ["O", "4a", 0.3804, 0.327, 0.273], ["N", "4a", 0.0733, 0.2927, 0.3602], ["N", "4a", 0.1912, 0.2982, 0.656], ["N", "4a", 0.2024, 0.4346, 0.4448], ["N", "4a", 0.3682, 0.3014, 0.4175]], "relaxed_in": "r²SCAN+rVV10", "starting_structure": "a measured one from the Crystallography Open Database"}, "values": {"mean_charges_e": {"C": 0.29, "H": 0.18, "B": 2.42, "O": -1.12, "N": -0.7}, "charges_of_unlike_sites_e": {"C1": -0.02, "C2": 0.27, "C3": 0.62, "C4": 0.27, "C5": 0.62, "C6": -0.02, "C7": 0.25, "C8": 0.61, "C9": -0.02, "H1": 0.05, "H2": 0.07, "H3": 0.62, "H4": 0.03, "H5": 0.09, "H6": 0.02, "H7": 0.65, "H8": 0.56, "H9": 0.62, "H10": 0.05, "H11": 0.11, "H12": 0.07, "H13": 0.12, "H14": 0.03, "H15": 0.01, "H16": 0.04, "H17": 0.11, "H18": 0.11, "H19": 0.05, "O1": -0.97, "O2": -1.27, "O3": -0.97, "O4": -1.43, "O5": -0.96, "N1": -0.55, "N2": -1.13, "N3": -0.56, "N4": -0.57}, "mean_basin_volumes_Å3": {"C": 7.4, "H": 5.4, "B": 1.2, "O": 15.1, "N": 9.1}}, "ground_state": {"method": "r²SCAN+rVV10", "program": "our DFT code", "energy_above_hull_meV_per_atom": 266, "magnetic_order": "none"}, "notes_on_the_results": {"notes": ["The basins leave out 3% of the cell, where the density is under 0.001 electrons per bohr³."]}, "run_times": {"this_property": ["Our DFT code, r²SCAN+rVV10 single point with Bader charges (76 atoms, 81 k-points): 58 s on 16 vCPUs (AMD EPYC)."]}}